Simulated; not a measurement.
{"formula": "Sr(BrO3)2·H2O", "space_group": "C2/c", "property": "Seebeck coefficient against doping and temperature", "of": {"carriers": "electrons"}, "method": {"name": "Boltzmann equation at a constant relaxation time, on HSE06's bands with spin–orbit coupling, as our own script fitted them to its levels and r²SCAN's", "program": "The DFT code and BoltzTraP2 26.3.1", "known_error": "In our only tests with gaps over 1 eV in r²SCAN, on three oxides and TiCoSb, whose gaps reach 2.2 eV, it fell short of all 14 measured coefficients, typically by a third."}, "notes": ["BoltzTraP2 interpolated the bands from 161 k-points that symmetry leaves distinct, and misses further points near the edges by about 1 meV.", "Each mass is that of one parabolic band with as many electrons and the same conductivity or Seebeck coefficient.", "While one sign of carrier conducts, the coefficient depends on how the relaxation time changes with energy, and not on its length. The second set of values has scattering in proportion to the density of states, which in doped crystals missed measurements by more, nearly always falling short, and sometimes had the wrong sign.", "The highest power factor is sought among the dopings of 10¹⁷ to 10²¹ per cm³ that give the coefficient the carriers' own sign, and leave the Fermi level within 0.5 eV of the gap.", "Doping only moves the Fermi level in the static crystal's bands, which is crude at 10²¹ per cm³. Phonon drag and polarons are left out, and whether the crystal can be so doped or so heated isn't calculated.", "The remaining notes are on the crystal's structure and ground state.", "The gap in r²SCAN is typically 20 to 30% too narrow, by our tests."], "caution": "Some of these results are doubtful; see the notes after them.", "values": {"net_doping_per_cm3": [1e+18, 1e+19, 1e+20, 1e+21], "seebeck_coefficient_microvolt_per_K": {"300 K": [-628, -430, -237, -72], "600 K": [-704, -506, -308, -121], "900 K": [-743, -545, -347, -153]}, "seebeck_coefficient_with_scattering_by_density_of_states_microvolt_per_K": {"300 K": [-574, -378, -192, -53], "600 K": [-670, -472, -278, -105], "900 K": [-715, -517, -320, -130]}, "seebeck_coefficient_by_axis_microvolt_per_K": {"best conducting": {"300 K": [-637, -440, -246, -84], "600 K": [-718, -520, -323, -135], "900 K": [-756, -558, -360, -164]}, "second": {"300 K": [-617, -419, -224, -43], "600 K": [-675, -477, -278, -81], "900 K": [-708, -510, -311, -115]}, "third": {"300 K": [-570, -372, -178, -31], "600 K": [-646, -448, -252, -81], "900 K": [-718, -520, -325, -168]}}, "conductivity_over_relaxation_time_1e18_per_ohm_m_s": {"300 K": [0.022, 0.22, 2.2, 19], "600 K": [0.019, 0.19, 1.9, 17], "900 K": [0.017, 0.17, 1.7, 15]}, "conductivity_over_relaxation_time_by_axis_1e18_per_ohm_m_s": {"best conducting": {"300 K": [0.041, 0.41, 4.1, 39], "600 K": [0.039, 0.39, 3.9, 38], "900 K": [0.037, 0.37, 3.7, 35]}, "second": {"300 K": [0.023, 0.23, 2.2, 16], "600 K": [0.017, 0.17, 1.7, 12], "900 K": [0.013, 0.13, 1.3, 9.7]}, "third": {"300 K": [0.0023, 0.023, 0.2, 0.81], "600 K": [0.0013, 0.013, 0.12, 0.69], "900 K": [0.0009, 0.0089, 0.086, 0.64]}}, "fermi_level_above_the_conduction_band_bottom_eV": {"300 K": [-0.12, -0.06, 0.0, 0.11], "600 K": [-0.31, -0.19, -0.06, 0.1], "900 K": [-0.51, -0.33, -0.15, 0.07]}, "conductivity_mass_in_electron_masses": {"300 K": [1.3, 1.3, 1.3, 1.5], "600 K": [1.5, 1.5, 1.5, 1.7], "900 K": [1.7, 1.7, 1.7, 1.9]}, "seebeck_mass_in_electron_masses": {"300 K": [2.8, 2.8, 2.8, 2.5], "600 K": [2.6, 2.6, 2.5, 2.3], "900 K": [2.3, 2.3, 2.3, 2.1]}, "highest_power_factor_over_relaxation_time_1e10_W_per_m_K2_s": {"300 K": 14, "600 K": 28, "900 K": 36}, "doping_at_that_power_factor_per_cm3": {"300 K": 3e+20, "600 K": 5e+20, "900 K": 7e+20}, "seebeck_coefficient_at_that_power_factor_microvolt_per_K": {"300 K": -159, "600 K": -172, "900 K": -178}, "gap_of_these_bands_eV": 5.92}, "structure": {"cell": {"a": 12.748, "b": 7.612, "c": 8.877, "beta": 132.76}, "sites": [["Sr", "4e", 0, 0.1512, 0.25], ["H", "8f", 0.0331, 0.2511, 0.8645], ["Br", "8f", 0.1931, 0.4748, 0.6978], ["O", "4e", 0, 0.8224, 0.25], ["O", "8f", 0.0953, 0.3407, 0.1051], ["O", "8f", 0.1415, 0.0456, 0.6217], ["O", "8f", 0.1893, 0.4121, 0.5143]], "relaxed_in": "r²SCAN", "starting_structure": "a calculated one from the Materials Project"}, "ground_state": {"method": "r²SCAN", "program": "dft", "energy_above_hull_meV_per_atom": 89, "magnetic_order": "none"}, "notes_on_the_results": {"notes": ["The bands are r²SCAN's, corrected by a fit to HSE06's own levels at 37 k-points. Near the edges the fit misses a point that is left out of it by about 7 meV, on average.", "The bands have a gap of 5.92 eV, against a gap of 4.72 eV in r²SCAN with spin–orbit coupling.", "Within 0.3 eV of their bottom, the conduction bands have minima at the zone-boundary point k = (0.5, 0.5, 0) (2 valleys). Here k is in the reciprocal axes of the conventional cell. Near the valence band's top the fit misses one of HSE06's own levels by 28 meV. Valleys with a barrier of under 15 meV between them count as one.", "The values without an axis are for grains of all orientations side by side. In so low a symmetry the axes are the conductivity's principal ones, which are found anew at each doping and temperature. It can conduct under 5% as well along the third as it does at best, so the coefficient there is of little use."]}, "run_times": {"this_property": ["r²SCAN+SOC single point with band energies, 5 runs (24 atoms, 3×3×3 k-mesh): from 11 s (bands at 7 k-points) to 72 s (bands at 89 k-points) on 16 vCPUs (Intel Xeon), summing to 2.9 min.", "Gaussian-process model of a hybrid's correction to the bands, 3 runs: 2 to 4 s each on 4 vCPUs (Intel Xeon), summing to 9 s.", "HSE06+SOC single point with band energies, 2 runs (24 atoms, 16 k-points, light settings): 1.8 min (bands at 18 k-points) and 2.6 min (bands at 12 k-points) on 16 vCPUs (Intel Xeon).", "BoltzTraP2, band interpolation and Boltzmann transport (24 atoms, 22 bands, 161 irreducible k-points): 6 s on 4 vCPUs (Intel Xeon).", "BoltzTraP2, band interpolation and search for valleys (24 atoms, 22 bands, 161 irreducible k-points): 3 s on 4 vCPUs (Intel Xeon).", "Together these used 2.0 vCPU-hours."]}}